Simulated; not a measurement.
{"material": "ZnO with Mg on 66.7% of the cation sites, as a (0001) film at -1% biaxial strain", "wanted": "its permittivity, stiffness and piezoelectric constants", "series": ["ZnO with n Mg on cation sites, in a cell of 48 formula units, as a film at -1% strain: the number n changes", "ZnO with 32 Mg on cation sites, in a cell of 48 formula units, as a film: the strain changes"], "method": "Plane-wave PAW DFT in our DFT code, at 0 K, in a neutral periodic cell of 48 formula units, Mg32Zn16O48, with a smooth cutoff centred at 570 eV (510 in HSE06). Structures were searched with the learned potential PET-MAD, and relaxed on the forces of r²SCAN+rVV10. The cations are in one fixed quasi-random arrangement. The film is a bulk cell with no surfaces, whose plane is held at this strain from the same composition's stress-free wurtzite phase (positive is tensile). Its height is free. Values in r²SCAN, PBEsol and LDA are each relaxed again in that functional, on its own lattice. Gaps are between the last filled and the first empty level on four k-points that include Γ, after a search for lower electronic states, and HSE06's are on the r²SCAN+rVV10 structures. Optical permittivities and Born charges are by perturbation theory, on k-points that our DFT code refines. The ions' harmonic response, the stiffness and the Berry phases are by finite differences on a shifted 2×2×2 k-mesh.", "definitions": "Permittivities are relative and at fixed strain, stiffnesses are at fixed field, and piezoelectric constants are the proper ones. All are those of one domain, with no part from moving walls, hopping defects or a change of phase. Axis 3 is c, from a cation to the anion that it bonds along c, and the tensors are averaged about it. d33f = e33/C33 and e31f = e31 − e33·C13/C33 are a clamped film's, kt² = e33²/(e33² + ε₀·ε33·C33), and the sound speed is the longitudinal one at open circuit. Stiffnesses are the slopes of the stress in the strained state, and C13 is that of σ3. The effective polar frequency is that at which one vibration with all the Born charges' strength would give the ions' part of the permittivity. The shifts are means along axis 3, for a field or a strain along it, and linearity is tested only there. Coordinations are Hoppe's effective ones.", "known_errors": ["Mean errors of r²SCAN+rVV10 against measurements at room temperature, with marks that were set beforehand: undoped wurtzites' stiffness, 5% on 15 values (mark 10%); undoped wurtzites' piezoelectric constants, 17% on 6 values (mark 20%); undoped wurtzites' static permittivity, 8% on 5 values (mark 15%); d33 in wurtzite alloys other than AlScN, 57% on 4 values (mark 30%), which misses; their gain in d33, 37% on 6 changes with doping (mark 50%); wurtzites' optical permittivity, 12% on 11 values (mark 10%) and 37% on 5 changes with doping (mark 50%), which misses.", "For ZnO and its alloys alone, the sizes were off by these amounts: static permittivity +12 to +18% (2 values); constants e +9 to +43% (3 values); constants d +71 to +122% (2 values); stiffness −19 to +14% (5 values); optical permittivity +13 to +20% (7 values).", "Most alloys' measured values are films' or resonators', and laboratories differ by up to about half, so that error may not all be the method's. Strained films, GaN's piezoelectric constants and hosts other than AlN, GaN and ZnO weren't checked against measurements.", "Against denser k-meshes, in three alloys, the semilocal permittivities, stiffnesses and e33 moved by 0.2% at most, and the shears' e by under 2%.", "In 8 polar cells VASP, along our DFT code's patterns of shifts, differed on average by 12.6% in the ions' part of ε33, 1.2% in e33 and 0.3% in C33.", "In 12 nitride alloys, the standard deviation between two or three quasi-random arrangements was 0 to 8% in e33, 1 to 12% in d33f and 0 to 5% in ε33."], "phases": {"wurtzite": {"static_permittivity_33": {"r²SCAN+rVV10": 7.06, "r²SCAN": 7.11, "PBEsol": 7.63, "LDA": 7.25}, "static_permittivity_11": {"r²SCAN+rVV10": 6.1, "r²SCAN": 6.14, "PBEsol": 6.59, "LDA": 6.3}, "optical_permittivity_33": {"r²SCAN+rVV10": 3.25, "r²SCAN": 3.23, "PBEsol": 3.56, "LDA": 3.5}, "optical_permittivity_11": {"r²SCAN+rVV10": 3.17, "r²SCAN": 3.15, "PBEsol": 3.47, "LDA": 3.41}, "e33_C_per_m2": {"r²SCAN+rVV10": 1.45, "r²SCAN": 1.4, "PBEsol": 1.41, "LDA": 1.49}, "e31_C_per_m2": {"r²SCAN+rVV10": -0.7, "r²SCAN": -0.68, "PBEsol": -0.68, "LDA": -0.72}, "e15_C_per_m2": {"r²SCAN+rVV10": -0.49, "r²SCAN": -0.48, "PBEsol": -0.48, "LDA": -0.51}, "d33f_pm_per_V": {"r²SCAN+rVV10": 7.61, "r²SCAN": 7.28, "PBEsol": 7.79, "LDA": 7.7}, "e31f_C_per_m2": {"r²SCAN+rVV10": -1.49, "r²SCAN": -1.41, "PBEsol": -1.45, "LDA": -1.56}, "thickness_coupling_kt2_percent": {"r²SCAN+rVV10": 15.1, "r²SCAN": 13.9, "PBEsol": 14.0, "LDA": 15.2}, "C33_GPa": {"r²SCAN+rVV10": 191, "r²SCAN": 192, "PBEsol": 181, "LDA": 193}, "C11_GPa": {"r²SCAN+rVV10": 210, "r²SCAN": 210, "PBEsol": 197, "LDA": 212}, "C12_GPa": {"r²SCAN+rVV10": 119, "r²SCAN": 116, "PBEsol": 112, "LDA": 123}, "C13_GPa": {"r²SCAN+rVV10": 104, "r²SCAN": 101, "PBEsol": 98, "LDA": 109}, "C44_GPa": {"r²SCAN+rVV10": 47, "r²SCAN": 48, "PBEsol": 44, "LDA": 46}, "sound_speed_along_c_km_per_s": {"r²SCAN+rVV10": 7.64, "r²SCAN": 7.64, "PBEsol": 7.43, "LDA": 7.59}, "gap_eV": {"r²SCAN+rVV10": 2.96, "r²SCAN": 2.99, "PBEsol": 2.33, "LDA": 2.47, "HSE06": 4.2}, "lattice_constants_A": {"r²SCAN+rVV10": [3.225, 5.163], "r²SCAN": [3.23, 5.179], "PBEsol": [3.234, 5.184], "LDA": [3.196, 5.121]}, "what_explains_them_in_r²SCAN+rVV10": {"c_over_a": 1.601, "mean_u": 0.3824, "least_and_most_buckling_of_a_column_A": [0.6, 0.61], "volume_per_cation_site_A3": 23.25, "density_g_per_cm3": 3.857, "by_element": {"Mg": {"coordination": 4.0, "bond_A": 1.958, "bader_charge_e": 1.73, "born_charge_11_33_e": [1.85, 1.92], "shift_against_O_pm_per_MV_per_cm": 0.24, "shift_against_O_pm_per_percent_of_strain": 1.36}, "Zn": {"coordination": 4.0, "bond_A": 1.97, "bader_charge_e": 1.26, "born_charge_11_33_e": [1.93, 1.99], "shift_against_O_pm_per_MV_per_cm": 0.27, "shift_against_O_pm_per_percent_of_strain": 1.23}, "O": {"coordination": 4.0, "bond_A": 1.962, "bader_charge_e": -1.58, "born_charge_11_33_e": [-1.88, -1.94]}}, "mean_stress_in_the_plane_GPa": -2.0, "effective_polar_frequency_11_33_per_cm": [492, 447], "ions'_part_of_the_permittivity_33": {"linear": 3.8, "between fields of ±1 MV/cm": 3.81}, "with_the_ions_clamped": {"e33_C_per_m2": -0.32, "C33_GPa": 287}, "ions'_part_of_e33_C_per_m2": {"linear": 1.78, "between strains of ±0.5%": 1.78}}}}, "changes": {"from": "ZnO with Mg on 66.7% of the cation sites, as a (0001) film at 0% biaxial strain", "the wurtzite phase's static permittivity along c": {"r²SCAN+rVV10": -0.3, "r²SCAN": -0.29, "PBEsol": -0.32, "LDA": -0.31, "methods_agree_on_the_sign": "yes"}, "the wurtzite phase's e33, in C/m²": {"r²SCAN+rVV10": -0.21, "r²SCAN": -0.2, "PBEsol": -0.2, "LDA": -0.21, "methods_agree_on_the_sign": "yes"}, "the wurtzite phase's d33 with its plane clamped, in pm/V": {"r²SCAN+rVV10": -2.48, "r²SCAN": -2.28, "PBEsol": -2.5, "LDA": -2.53, "methods_agree_on_the_sign": "yes"}, "the wurtzite phase's thickness coupling kt², in %": {"r²SCAN+rVV10": -5.3, "r²SCAN": -5.0, "PBEsol": -5.1, "LDA": -5.4, "methods_agree_on_the_sign": "yes"}, "the wurtzite phase's C33, in GPa": {"r²SCAN+rVV10": 27, "r²SCAN": 25, "PBEsol": 24, "LDA": 27, "methods_agree_on_the_sign": "yes"}}, "r²SCAN+rVV10_structure_of_the_wurtzite_phase": {"cell_A": [[9.674, 0.0, 0.0], [0.0, 11.171, 0.0], [0.0, 0.0, 10.326]], "fractional_positions": {"Mg": "0.9991 0.9997 0.0002; 0.9994 0.1672 0.2491; 0.1670 0.4170 0.2480; 0.0000 0.0008 0.5009; 0.9990 0.1689 0.7494; 0.9996 0.4997 0.9984; 0.1664 0.7498 0.9998; 0.1657 0.9158 0.2513; 0.9993 0.4981 0.5001; 0.1659 0.7501 0.4998; 0.1655 0.9173 0.7506; 0.3333 0.9996 0.0004; 0.5008 0.2508 0.9996; 0.3345 0.1671 0.2496; 0.5000 0.4156 0.2497; 0.3327 0.0011 0.5007; 0.3331 0.1668 0.7495; 0.5020 0.4173 0.7507; 0.3345 0.5006 0.0008; 0.4988 0.7506 0.9997; 0.3333 0.6662 0.2516; 0.3329 0.4986 0.5004; 0.5016 0.7492 0.5004; 0.3324 0.6656 0.7507; 0.4992 0.9170 0.7495; 0.6673 0.9978 0.9982; 0.6661 0.1656 0.2487; 0.8334 0.4167 0.2475; 0.8350 0.7501 0.9973; 0.6682 0.6686 0.2490; 0.6685 0.4993 0.4987; 0.8344 0.9175 0.7485", "Zn": "0.1675 0.2493 0.0008; 0.1664 0.2523 0.4995; 0.1683 0.4161 0.7517; 0.0001 0.6664 0.2497; 0.0011 0.6662 0.7504; 0.5004 0.2508 0.5016; 0.5000 0.9163 0.2510; 0.8331 0.2492 0.0008; 0.6658 0.0005 0.5011; 0.8328 0.2513 0.4991; 0.6669 0.1673 0.7504; 0.8317 0.4179 0.7515; 0.6650 0.5002 0.0022; 0.8335 0.9162 0.2508; 0.8323 0.7480 0.4998; 0.6661 0.6662 0.7513", "O": "0.0007 0.0006 0.1911; 0.1669 0.2497 0.1927; 0.9998 0.1664 0.4401; 0.1664 0.4184 0.4387; 0.0001 0.0018 0.6915; 0.1667 0.2497 0.6913; 0.0001 0.1661 0.9401; 0.1675 0.4173 0.9436; 0.0001 0.4990 0.1890; 0.1680 0.7501 0.1911; 0.0005 0.6651 0.4419; 0.1662 0.9170 0.4422; 0.0005 0.4990 0.6908; 0.1677 0.7509 0.6909; 0.0008 0.6659 0.9418; 0.1662 0.9166 0.9419; 0.3318 0.0002 0.1917; 0.5005 0.2497 0.1898; 0.3335 0.1669 0.4406; 0.5004 0.4177 0.4409; 0.3325 0.0002 0.6916; 0.4994 0.2509 0.6934; 0.3350 0.1660 0.9406; 0.4993 0.4166 0.9408; 0.3342 0.5000 0.1916; 0.4997 0.7490 0.1909; 0.3335 0.6663 0.4428; 0.4986 0.9162 0.4435; 0.3352 0.4997 0.6913; 0.4986 0.7501 0.6914; 0.3330 0.6666 0.9415; 0.4994 0.9165 0.9401; 0.6666 0.9995 0.1891; 0.8327 0.2497 0.1923; 0.6662 0.1665 0.4391; 0.8338 0.4174 0.4380; 0.6666 0.9996 0.6930; 0.8328 0.2512 0.6907; 0.6660 0.1653 0.9428; 0.8325 0.4168 0.9427; 0.6662 0.5008 0.1942; 0.8340 0.7502 0.1880; 0.6660 0.6655 0.4391; 0.8337 0.9165 0.4430; 0.6663 0.5005 0.6888; 0.8334 0.7503 0.6922; 0.6664 0.6676 0.9435; 0.8341 0.9162 0.9389"}}, "run_times": ["one phase's search with PET-MAD, and its r²SCAN+rVV10 relaxations in our DFT code (96 atoms): 117 s on 4 vCPUs (AMD EPYC).", "one phase's search with PET-MAD, and its r²SCAN+rVV10 relaxations in our DFT code (96 atoms): 112 s on 8 vCPUs (AMD EPYC).", "one phase's r²SCAN+rVV10 relaxations in our DFT code as a clamped film, with starts and steps from PET-MAD (96 atoms): 104 s on 8 vCPUs (AMD EPYC).", "r²SCAN+rVV10 relaxations and responses to fields and strains, for 1 phase, in our DFT code (96 atoms): 104 s on one H200.", "the phases relaxed again in r²SCAN, in our DFT code, with steps from PET-MAD (96 atoms): 82 s on 8 vCPUs (AMD EPYC).", "r²SCAN relaxations and responses to fields and strains, for 1 phase, in our DFT code (96 atoms): 65 s on one H200.", "the phases relaxed again in PBEsol, in our DFT code, with steps from PET-MAD (96 atoms): 51 s on 8 vCPUs (AMD EPYC).", "PBEsol relaxations and responses to fields and strains, for 1 phase, in our DFT code (96 atoms): 65 s on one H200.", "the phases relaxed again in LDA, in our DFT code, with steps from PET-MAD (96 atoms): 78 s on 8 vCPUs (AMD EPYC).", "LDA relaxations and responses to fields and strains, for 1 phase, in our DFT code (96 atoms): 47 s on one H200.", "HSE06 single points in our DFT code, with a search for lower electronic states (96 atoms): 12 s on one H200."]}